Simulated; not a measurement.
{"formula": "KAl3(SO4)2(OH)6", "space_group": "R-3m", "property": "the elastic constants, and the bulk, shear and Young's moduli", "method": {"name": "small strains, starting from the crystal as relaxed in vdW-DF-cx", "program": "VASP 6.6.1", "run_in": "vdW-DF-cx", "as_run": ["VASP strained the relaxed crystal, in vdW-DF-cx."], "by_quantity": ["bulk modulus: vdW-DF-cx, Hill's mean"], "in_general": "The cell is strained slightly along each independent direction, its atoms are relaxed, and the elastic constants are read from the stresses, in the ground state's own method and magnetic order. The moduli are Hill's means for a dense polycrystal at 0 K. They say how a perfect crystal gives at first, and nothing of when it yields or breaks. Our DFT code, VASP or ABINIT gives the forces and stresses, and our own scripts fit the constants to them. Outside our DFT code they also relax the atoms, and they correct VASP's stress for its cutoff."}, "notes": ["VASP strained the relaxed crystal, in vdW-DF-cx."], "structure": {"cell": {"a": 7.019, "c": 17.108}, "sites": [["K", "3a", 0, 0, 0], ["Al", "9d", 0.5, 0, 0.5], ["H", "18h", 0.1358, 0.8642, 0.554], ["S", "6c", 0, 0, 0.3054], ["O", "6c", 0, 0, 0.3915], ["O", "18h", 0.1159, 0.8841, 0.7241], ["O", "18h", 0.1262, 0.8738, 0.1399]], "relaxed_in": "vdW-DF-cx", "starting_structure": "a measured one from the Crystallography Open Database"}, "values": {"bulk_modulus_in_GPa": 63, "shear_modulus_in_GPa": 53, "Young's_modulus_in_GPa": 123}, "notes_on_the_results": {"notes": ["Elastic constants in GPa (atoms relaxed under strains of about 1%, x along a and y in the plane of a and b): C₁₁ = 185, C₁₂ = 45.7, C₁₃ = 24.4, C₃₃ = 70.7, C₄₄ = 46.1, C₁₄ = 4.2.", "A polycrystal, by Hill's mean: bulk modulus 62.5 GPa, shear modulus 52.6 GPa, Young's modulus 123 GPa, Poisson's ratio 0.17."]}, "run_times": {"this_calculation": ["The learned potential PET-OMat, finite-difference Hessian to precondition DFT's relaxation, 5 runs (26 atoms): 14 to 16 s each on 4 vCPUs (AMD EPYC), summing to 74 s.", "VASP, vdW-DF-cx relaxation in a fixed cell for the elastic constants, 5 runs (26 atoms, 80 k-points): from 98 s (2 steps) to 5.6 min (4 steps) on 32 vCPUs, summing to 20 min.", "Together these used 11 vCPU-hours."]}}